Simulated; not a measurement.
{"formula": "ZnMoO4", "space_group": "P-1", "property": "the electronic and static permittivities, Born charges and optical vibrations at Γ", "method": {"name": "the dielectric response, starting from the crystal as relaxed in r²SCANh", "program": "our DFT code", "run_in": "r²SCANh", "as_run": ["Our DFT code calculated the response to a field and the vibrations at Γ by perturbation theory in r²SCANh, for the relaxed crystal. The force constants come from a coarser k-mesh than usual, and are corrected by the change that r²SCAN shows between the two."], "by_quantity": ["birefringence: r²SCANh, of the electrons alone, at long wavelengths; in size", "refractive index: r²SCANh, of the electrons alone, at long wavelengths"], "in_general": "Perturbation theory gives the electronic permittivity and, except in most magnets, the Born charges. Where it can't take the ground state's functional, another stands in. Harmonic vibrations give the ions' part. Against measurements, r²SCAN's electronic permittivity was typically 5% off (HSE06's 2%), at worst 31% high or 66% low, and the top frequency 3%. Across 120 crystals, r²SCAN's static permittivity was typically 4% off below 20, and 21% above. Our DFT code gives the electrons' response and force constants. A repeat uses VASP. Our own scripts take slopes where runs give only forces or Berry phases, impose symmetry and sum rules, find the modes, and apply Gonze and Lee's formulas."}, "notes": ["Our DFT code calculated the response to a field and the vibrations at Γ by perturbation theory in r²SCANh, for the relaxed crystal. The force constants come from a coarser k-mesh than usual, and are corrected by the change that r²SCAN shows between the two."], "values": {"electronic_permittivity": 3.38, "static_permittivity": 8.4, "refractive_index": 1.838, "birefringence": 0.056, "lowest_optical_vibration_at_Γ_in_cm⁻¹": 54, "highest_vibration_at_Γ_without_the_longitudinal_shift_in_cm⁻¹": 1019, "highest_vibration_at_Γ_with_the_longitudinal_shift_in_cm⁻¹": 1028}, "structure": {"cell": {"a": 6.942, "b": 8.33, "c": 9.68, "alpha": 96.61, "beta": 107, "gamma": 101.73}, "sites": [["Zn", "2i", 0.0323, 0.1146, 0.2876], ["Zn", "2i", 0.2534, 0.695, 0.9099], ["Zn", "2i", 0.4662, 0.3053, 0.5121], ["Mo", "2i", 0.0224, 0.296, 0.625], ["Mo", "2i", 0.3004, 0.397, 0.1604], ["Mo", "2i", 0.4944, 0.011, 0.2433], ["O", "2i", 0.0217, 0.1231, 0.7136], ["O", "2i", 0.0493, 0.2686, 0.1432], ["O", "2i", 0.1423, 0.2717, 0.4842], ["O", "2i", 0.1516, 0.4795, 0.7528], ["O", "2i", 0.234, 0.701, 0.461], ["O", "2i", 0.2552, 0.5612, 0.0728], ["O", "2i", 0.2648, 0.8674, 0.7628], ["O", "2i", 0.3404, 0.9047, 0.0707], ["O", "2i", 0.3511, 0.1374, 0.3176], ["O", "2i", 0.4409, 0.2895, 0.0775], ["O", "2i", 0.4459, 0.4776, 0.3497], ["O", "2i", 0.4503, 0.1337, 0.6462]], "relaxed_in": "r²SCANh", "starting_structure": "a measured one from the Crystallography Open Database"}, "notes_on_the_results": {"notes": ["Electronic permittivity ε∞, with the ions held: principal values of 3.26, 3.40 and 3.47, with a mean of 3.38. Well below the gap and above the vibrations, the mean gives a refractive index of 1.838, and the birefringence is 0.056.", "Born charges in e, as means over directions, with their range over an element's sites: Zn +2.61 to +3.09, Mo +3.91 to +4.29, O −2.03 to −1.51.", "Static permittivity, with the ions free and the cell held: principal values of 7.37, 8.61 and 9.13, with a mean of 8.37. Of the 4.99 that the ions add to the mean, 0.73 comes from the vibration at 159 cm⁻¹ (kinetic energy 48% Zn and 42% O), 0.44 from that at 188 cm⁻¹ (60% O and 32% Zn) and 0.43 from that at 161 cm⁻¹ (53% Zn and 39% O). The lowest vibration that adds 0.1 or more is at 131 cm⁻¹ (46% Zn, 37% O and 17% Mo), and adds 0.22. The polar vibrations' mean frequency, weighted by what each adds and taken over inverse squares, is 193 cm⁻¹. That leaves out those under 101 cm⁻¹, which together add only 0.10.", "Optical vibrations at Γ, without the longitudinal shift, run from 54 to 1019 cm⁻¹, and number 105. The lowest one's kinetic energy is 40% Mo, 37% O and 23% Zn, and the highest one's 89% O and 11% Mo. With the field that a long polar wave brings, the highest frequency in any direction is 1028 cm⁻¹."]}, "run_times": {"this_calculation": ["Our DFT code, r²SCANh DFPT Γ-point phonons with their ground state (36 atoms, 12 k-points): 3.0 h on 32 vCPUs (Intel Xeon).", "Our DFT code, r²SCAN DFPT Γ-point phonons with their ground state, 2 runs (36 atoms): 2.5 min (12 k-points) and 4.2 min (24 k-points) on 16 vCPUs (Intel Xeon).", "Our DFT code, r²SCANh single point (36 atoms, 8 k-points): 51 s on 16 vCPUs (Intel Xeon).", "Our DFT code, r²SCANh DFPT permittivity and Born charges with their ground state (36 atoms, 8 k-points): 5.9 min on 32 vCPUs (AMD EPYC).", "Together these used 100 vCPU-hours."]}}